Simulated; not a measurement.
{"formula": "CeCoIn5", "space_group": "P4/mmm", "property": "the elastic constants, and the bulk, shear and Young's moduli", "method": {"name": "small strains, starting from the crystal as relaxed in LDA", "program": "our DFT code", "run_in": "LDA", "as_run": ["Our DFT code strained the relaxed crystal, in LDA."], "in_general": "The cell is strained slightly along each independent direction, its atoms are relaxed, and the elastic constants are read from the stresses, in the ground state's own method and magnetic order. The moduli are Hill's means for a dense polycrystal at 0 K. They say how a perfect crystal gives at first, and nothing of when it yields or breaks. Our DFT code, VASP or ABINIT gives the forces and stresses, and our own scripts fit the constants to them. Outside our DFT code they also relax the atoms, and they correct VASP's stress for its cutoff."}, "notes": ["Our DFT code strained the relaxed crystal, in LDA."], "structure": {"cell": {"a": 4.506, "c": 7.342}, "sites": [["Ce", "1a", 0, 0, 0], ["Co", "1b", 0, 0, 0.5], ["In", "1c", 0.5, 0.5, 0], ["In", "4i", 0, 0.5, 0.308]], "relaxed_in": "LDA", "starting_structure": "a measured one from the Crystallography Open Database"}, "values": {"bulk_modulus_in_GPa": 86, "shear_modulus_in_GPa": 49, "Young's_modulus_in_GPa": 123}, "notes_on_the_results": {"notes": ["Elastic constants in GPa (atoms relaxed under strains of about 2%, x along a and y in the plane of a and b): C₁₁ = 153, C₁₂ = 48.4, C₁₃ = 56.0, C₃₃ = 152, C₄₄ = 45.5, C₆₆ = 53.6.", "A polycrystal, by Hill's mean: bulk modulus 86.4 GPa, shear modulus 48.6 GPa, Young's modulus 123 GPa, Poisson's ratio 0.26."]}, "run_times": {"this_calculation": ["Our DFT code, LDA relaxation in a fixed cell for the elastic constants, 5 runs (7 atoms, 2,025 k-points, spin-polarised): from 55 s (3 steps) to 9.5 min (4 steps) on 16 vCPUs, summing to 17 min."]}}